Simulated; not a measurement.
{"formula": "Th2OsPt3Si4", "space_group": "P-4m2", "property": "orbital make-up of the electronic states", "method": {"name": "r²SCAN, with Löwdin's projections of the states", "program": "our DFT code", "known_error": "In our tests on 61 crystals, our DFT code and VASP agreed within 0.05 eV on a centre and 1 point on a share nine times in ten, but another choice of orbitals often changes a share by 10 to 60% of itself, and typically moves a centre by 0.1 eV, or by 0.3 for an early metal's d and 0.7 for a metal's p."}, "notes": ["Our DFT code projects the states on free atoms' orbitals, made orthogonal by Löwdin's method, and our own script averages over energy, so counts and shares are approximate.", "A shell's centre is the mean energy of the middle 80% of its filled states, over all its element's atoms, and its marks are the means around their 10% and 90% points. Its count includes its share of the bonds, so a formally empty shell has one too.", "Energies are from the Fermi level, and states are counted down to −12 eV, or −17 for Th 6d and Si 3p. A shell may have gaps between its marks, so its centre is a mean and needn't be a level. Weight in a distant band can pull a mark far out, and the centre too.", "Densities of states are of both spins, and are converged to about 5%, except beside narrow peaks and in dips. Those at the Fermi level are averaged over about 0.1 eV, so beside a steep edge they take in its tail.", "The rest of the states lies in shells that aren't named, such as most elements' outer s, or in no orbital, as between the atoms. Most metals' empty p shells aren't projected on, so their neighbours' counts and shares take in part of that weight.", "The d shell of Th is wide enough to take in part of the neighbours' states, so its weight in the filled states and at the Fermi level can be too high.", "The f shell of Th is empty in the free atom, so its count is mixed in from other states, and its weight in the filled states and at the Fermi level depends much on the projection."], "structure": {"cell": {"a": 4.2, "c": 9.999}, "sites": [["Th", "2g", 0, 0.5, 0.2486], ["Os", "1a", 0, 0, 0], ["Pt", "1b", 0.5, 0.5, 0], ["Pt", "2g", 0, 0.5, 0.6219], ["Si", "1c", 0.5, 0.5, 0.5], ["Si", "1d", 0, 0, 0.5], ["Si", "2g", 0, 0.5, 0.869]], "relaxed_in": "r²SCAN", "starting_structure": "a calculated one from the Alexandria database"}, "values": {"filled_shells": {"Th 6d": {"electrons_per_atom": 2.9, "centre_eV": -3.08, "lower_mark_eV": -8.3, "upper_mark_eV": -0.4}, "Th 5f": {"electrons_per_atom": 0.6, "centre_eV": -2.2, "lower_mark_eV": -6.0, "upper_mark_eV": -0.2}, "Os 5d": {"electrons_per_atom": 7.1, "centre_eV": -2.9, "lower_mark_eV": -5.9, "upper_mark_eV": -1.1}, "Pt 5d": {"electrons_per_atom": 8.8, "centre_eV": -4.81, "lower_mark_eV": -6.8, "upper_mark_eV": -2.5}, "Si 3p": {"electrons_per_atom": 2.8, "centre_eV": -4.22, "lower_mark_eV": -7.4, "upper_mark_eV": -1.0}}, "states_at_the_fermi_level_per_eV_per_atom": 0.3, "mean_states_per_eV_per_atom_in_ranges_from_the_fermi_level": {"−1.5 to 0 eV": 0.49, "−0.3 to 0 eV": 0.39, "0 to 0.3 eV": 0.26, "0 to 1.5 eV": 0.36}, "shares_at_the_fermi_level_percent": {"Th 6d": 28, "Si 3p": 25, "Th 5f": 16, "Pt 5d": 10, "Os 5d": 9, "the rest": 13}, "states_at_the_fermi_level_per_eV_per_atom_of_its_element": {"Th 6d": 0.42, "Th 5f": 0.23, "Os 5d": 0.27, "Pt 5d": 0.096, "Si 3p": 0.18}}, "ground_state": {"method": "r²SCAN", "program": "our DFT code", "energy_above_hull_meV_per_atom": 0, "magnetic_order": "none"}, "notes_on_the_results": {"notes": ["Within 1.5 eV of the Fermi level the density of states, per eV and atom and averaged over about 0.1 eV, is highest (0.75) at −1.45 eV. Within 1.5 eV of the Fermi level it is lowest (0.23) at +0.70 eV.", "These states are calculated without spin–orbit coupling, which would split Os 5d, Pt 5d, Th 5f and Th 6d."]}, "run_times": {"this_property": ["Our DFT code, r²SCAN single point with density of states (10 atoms, 324 k-points, 1,792-point k-mesh for the density of states): 32 s on 16 vCPUs (Intel Xeon)."]}}